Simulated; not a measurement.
{"formula": "KCrS2", "space_group": "R-3m", "property": "orbital make-up of the electronic states", "method": {"name": "r²SCAN, with Löwdin's projections of the states", "program": "our DFT code", "known_error": "In our tests on 61 crystals, our DFT code and VASP agreed within 0.05 eV on a centre and 1 point on a share nine times in ten, but another choice of orbitals often changes a share by 10 to 60% of itself, and typically moves a centre by 0.1 eV, or by 0.3 for an early metal's d and 0.7 for a metal's p."}, "notes": ["Our DFT code projects the states on free atoms' orbitals, made orthogonal by Löwdin's method, and our own script averages over energy, so counts and shares are approximate.", "A shell's centre is the mean energy of the middle 80% of its filled states, over all its element's atoms, and its marks are the means around their 10% and 90% points. Its count includes its share of the bonds, so a formally empty shell has one too.", "Energies are from the valence-band top, and states are counted down to −17 eV. A shell may have gaps between its marks, so its centre is a mean and needn't be a level. Weight in a distant band can pull a mark far out, and the centre too.", "The shares of the highest filled and the lowest empty state are means over any states that are degenerate with them. Those within 0.3 eV can differ, since a flatter band nearby can outweigh that state.", "The rest of the states lies in shells that aren't named, such as most elements' outer s, or in no orbital, as between the atoms. Most metals' empty p shells aren't projected on, so their neighbours' counts and shares take in part of that weight.", "The remaining notes are on the crystal's structure and ground state.", "r²SCAN can choose the wrong magnetic order, or give one to a crystal that really has none."], "caution": "The crystal's structure or ground state is in some doubt; see the notes after the results.", "values": {"filled_shells": {"K 3p": {"electrons_per_atom": 6.0, "centre_eV": -13.82, "lower_mark_eV": -14.1, "upper_mark_eV": -13.3}, "Cr 3d": {"electrons_per_atom": 4.6, "centre_eV": -1.81, "lower_mark_eV": -4.6, "upper_mark_eV": -0.5}, "S 3p": {"electrons_per_atom": 4.9, "centre_eV": -2.4, "lower_mark_eV": -4.1, "upper_mark_eV": -0.6}}, "shares_within_0.3_eV_of_the_valence_band_top_percent": {"S 3p": 62, "Cr 3d": 35, "the rest": 3}, "shares_within_0.3_eV_of_the_conduction_band_bottom_percent": {"Cr 3d": 55, "S 3p": 30, "the rest": 15}, "shares_of_the_highest_filled_state_percent": {"S 3p": 60, "Cr 3d": 37, "the rest": 3}, "shares_of_the_lowest_empty_state_percent": {"Cr 3d": 59, "S 3p": 19, "the rest": 22}, "other_spins_edge_below_the_valence_band_top_eV": 0.17, "other_spins_edge_above_the_conduction_band_bottom_eV": 0.28, "top_and_bottom_have_opposite_spins": false}, "structure": {"cell": {"a": 3.649, "c": 21.251}, "sites": [["K", "3a", 0, 0, 0], ["Cr", "3b", 0, 0, 0.5], ["S", "6c", 0, 0, 0.2261]], "relaxed_in": "r²SCAN", "starting_structure": "a measured one from the Crystallography Open Database"}, "ground_state": {"method": "r²SCAN", "program": "our DFT code", "energy_above_hull_meV_per_atom": 0, "magnetic_order": "ferromagnetic", "kind_of_order_is_decided_in_this_method": false}, "notes_on_the_results": {"notes": ["The highest energy at which K 3p holds most of the states is −13.56 eV, and the next band begins 0.05 eV above that.", "The remaining notes are on the crystal's structure and ground state.", "The magnetic order is undecided, since the lowest states are too close to rank with confidence.", "The gap depends on the order: in r²SCAN and on the same k-points, another state, with opposed spins and no net moment, has a gap that is 0.19 eV wider.", "Without a U, the gap in r²SCAN of a compound with moments on an open d shell can be several times too narrow."]}, "run_times": {"this_property": ["Our DFT code, r²SCAN single point with density of states (4 atoms, 8×8×8 k-mesh, 18×18×18 k-mesh for the density of states, spin-polarised): 16 s on 16 vCPUs (AMD EPYC)."]}}